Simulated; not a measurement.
{"formula": "Ta2SnB", "space_group": "P6_3/mmc", "property": "orbital make-up of the electronic states", "method": {"name": "r²SCAN, with Löwdin's projections of the states", "program": "our DFT code", "known_error": "In our tests on 61 crystals, our DFT code and VASP agreed within 0.05 eV on a centre and 1 point on a share nine times in ten, but another choice of orbitals often changes a share by 10 to 60% of itself, and typically moves a centre by 0.1 eV, or by 0.3 for an early metal's d and 0.7 for a metal's p."}, "notes": ["Our DFT code projects the states on free atoms' orbitals, made orthogonal by Löwdin's method, and our own script averages over energy, so counts and shares are approximate.", "A shell's centre is the mean energy of the middle 80% of its filled states, over all its element's atoms, and its marks are the means around their 10% and 90% points. Its count includes its share of the bonds, so a formally empty shell has one too.", "Energies are from the Fermi level, and states are counted down to −17 eV. A shell may have gaps between its marks, so its centre is a mean and needn't be a level. Weight in a distant band can pull a mark far out, and the centre too.", "Densities of states are of both spins, and are converged to about 5%, except beside narrow peaks and in dips. Those at the Fermi level are averaged over about 0.1 eV, so beside a steep edge they take in its tail.", "The rest of the states lies in shells that aren't named, such as most elements' outer s, or in no orbital, as between the atoms. Most metals' empty p shells aren't projected on, so their neighbours' counts and shares take in part of that weight.", "These states are calculated without spin–orbit coupling, which would split Sn 5p and Ta 5d.", "The remaining notes are on the crystal's structure and ground state.", "r²SCAN puts grey tin, the reference for Sn, about 0.1 eV per atom too far below white tin, the metal (against the real difference in Mehl et al., arXiv:2010.07168). So a metal's formation energy can be about 0.1 eV too high for each Sn atom, as our fit to measured intermetallics also finds, with a wide scatter. That changes its energy above the hull only where elemental Sn is a competing phase."], "structure": {"cell": {"a": 3.267, "c": 13.971}, "sites": [["Ta", "4f", "1/3", "2/3", 0.5869], ["Sn", "2c", "1/3", "2/3", 0.25], ["B", "2a", 0, 0, 0]], "relaxed_in": "r²SCAN", "starting_structure": "a calculated one from the Open Quantum Materials Database"}, "values": {"filled_shells": {"Ta 5d": {"electrons_per_atom": 4.0, "centre_eV": -3.13, "lower_mark_eV": -7.0, "upper_mark_eV": -0.7}, "Sn 5s": {"electrons_per_atom": 1.4, "centre_eV": -8.21, "lower_mark_eV": -11.1, "upper_mark_eV": -4.0}, "Sn 5p": {"electrons_per_atom": 2.7, "centre_eV": -3.92, "lower_mark_eV": -8.4, "upper_mark_eV": -1.6}, "B 2p": {"electrons_per_atom": 2.6, "centre_eV": -3.65, "lower_mark_eV": -6.0, "upper_mark_eV": -2.4}}, "states_at_the_fermi_level_per_eV_per_atom": 0.48, "mean_states_per_eV_per_atom_in_ranges_from_the_fermi_level": {"−1.5 to 0 eV": 0.31, "−0.3 to 0 eV": 0.4, "0 to 0.3 eV": 0.43, "0 to 1.5 eV": 0.56}, "shares_at_the_fermi_level_percent": {"Ta 5d": 81, "Sn 5p": 11, "B 2p": 4, "Sn 5s": 2, "the rest": 3}, "states_at_the_fermi_level_per_eV_per_atom_of_its_element": {"Ta 5d": 0.77, "Sn 5s": 0.03, "Sn 5p": 0.21, "B 2p": 0.072}}, "ground_state": {"method": "r²SCAN", "program": "our DFT code", "energy_above_hull_meV_per_atom": 58, "magnetic_order": "none"}, "notes_on_the_results": {"notes": ["Within 1.5 eV of the Fermi level the density of states, per eV and atom and averaged over about 0.1 eV, is highest (0.72) at +1.25 eV. Within 1.5 eV of the Fermi level it is lowest (0.27) at −1.30 eV."]}, "run_times": {"this_property": ["Our DFT code, r²SCAN single point with density of states (8 atoms, 507 k-points, 2,645-point k-mesh for the density of states): 28 s on 4 vCPUs (AMD EPYC)."]}}